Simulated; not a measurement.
{"formula": "Tl3Nd2YTe6", "space_group": "C2/m", "property": "relaxed structure and formation energy", "method": {"name": "r²SCAN+rVV10", "program": "our DFT code"}, "notes": ["A learned potential took the relaxation's first steps, and DFT finished it. No distortion of lower symmetry was looked for, except any that an order of spins or orbitals brings, so the crystal may be unstable against one.", "The values with spin–orbit coupling rest on a further run, with no atom moved. All the others leave it out. In our tests on six compounds, our DFT code and VASP differed by 0.01 eV per atom on average in the coupling's effect on the formation energy.", "The hull is built from a list of measured and predicted phases of these elements, in the same method. Most of those were relaxed by a learned potential and then loosely by DFT, which in a few left the potential's cell as it was.", "A label such as Tl1 counts that element's sites, in the structure's order.", "Our list of phases has no other structure of this formula, so none was compared.", "Nd is calculated as trivalent, with its 4f electrons held in the core, so their moment and levels are left out. Its PAW file is pslibrary's, regenerated with an added f projector that was set by agreement with VASP.", "Holding 4f in the core leaves false steps in formation energy from one lanthanide to the next. The energy above the hull mostly cancels these steps. A frozen 4f shell overstates the lanthanides' contraction. In our r²SCAN tests against measured cells, insulators' volumes were typically 2% too large with Pr or Nd and 1 to 2% too small with Dy to Tm, against 0.5% too large with Y, La or Lu.", "Without spin–orbit coupling, a narrow gap in r²SCAN+rVV10 of a compound of Sb, Te, Hg or Tl can be too wide as well as too narrow.", "With spin–orbit coupling a gap in r²SCAN+rVV10 is usually too narrow, so it needn't be nearer the real one than the gap without.", "Its values with spin–orbit coupling are our DFT code's without it, plus the changes that VASP finds in r²SCAN, since our DFT code can't add it with our PAW files that hold 4f electrons in the core."], "structure": {"cell": {"a": 7.78, "b": 13.473, "c": 8.485, "beta": 107.79}, "sites": [["Tl", "2a", 0, 0, 0], ["Tl", "4g", 0, 0.3309, 0], ["Nd", "4h", 0, 0.1663, 0.5], ["Y", "2d", 0, 0.5, 0.5], ["Te", "4i", 0.2481, 0, 0.7225], ["Te", "8j", 0.2363, 0.3369, 0.7201]], "relaxed_in": "r²SCAN+rVV10", "before_relaxation": {"source": "a calculated one from the Alexandria database", "space_group": "C2/m", "cell": {"a": 7.853, "b": 13.598, "c": 8.588, "beta": 107.75}, "sites": [["Tl", "2a", 0, 0, 0], ["Tl", "4g", 0, 0.3311, 0], ["Nd", "4h", 0, 0.1663, 0.5], ["Y", "2d", 0, 0.5, 0.5], ["Te", "4i", 0.2472, 0, 0.7197], ["Te", "8j", 0.2355, 0.3369, 0.7175]]}}, "values": {"formation_energy_eV_per_atom": -1.249, "energy_above_hull_meV_per_atom": 2, "band_gap_eV": 0.72, "gap_is_direct": false, "least_direct_gap_eV": 1.49, "density_g_per_cm3": 6.89, "volume_Å3_per_atom": 35.28, "magnetic_order_without_4f_moments": "none", "formation_energy_with_spin_orbit_eV_per_atom": -1.212, "band_gap_with_spin_orbit_eV": 0.61, "least_direct_gap_with_spin_orbit_eV": 1.31, "dimensions_of_bonding": 3, "is_polar": false, "nearest_neighbours_Å": {"Y–Te": 3.1, "Nd–Te": 3.17, "Tl–Te": 3.42}, "neighbours": {"Tl1": "6 Te (4 at 3.42 and 2 at 3.47 Å) [TlTe₆ octahedron, angles 80 to 100°]", "Tl2": "6 Te (2 at 3.42, 2 at 3.43 and 2 at 3.46 Å) [TlTe₆ octahedron, angles 80 to 99°]", "Nd": "6 Te (4 at 3.17 and 2 at 3.18 Å) [NdTe₆ octahedron]", "Y": "6 Te (4 at 3.10 and 2 at 3.11 Å) [YTe₆ octahedron]", "Te1": "1 Y at 3.11 Å, 2 Nd at 3.18 Å and 3 Tl (2 at 3.43 and 1 at 3.47 Å)", "Te2": "1 Y at 3.10 Å, 2 Nd at 3.17 Å and 3 Tl (2 at 3.42 and 1 at 3.46 Å)"}, "lowest_mixture_of_other_formulas": [{"formula": "TlNdTe2", "space_group": "R-3m", "share_of_atoms": 0.667, "formation_energy_eV_per_atom": -1.254, "structure_is_from": "the Materials Project"}, {"formula": "TlYTe2", "space_group": "R-3m", "share_of_atoms": 0.333, "formation_energy_eV_per_atom": -1.244, "structure_is_from": "the Materials Project"}], "energy_above_that_mixture_meV_per_atom": 2}, "notes_on_the_results": {"notes": ["Through its 6 Te, each Tl shares edges with 6 Tl, 4 Nd and 2 Y, and corners with 4 Nd and 2 Y. Through its 6 Te, Nd shares edges with 6 Tl, 3 Nd and 3 Y, and corners with 6 Tl. Through its 6 Te, Y shares edges with 6 Tl and 6 Nd, and corners with 6 Tl.", "The formation energy is relative to hcp Tl, double hcp Nd, hcp Y (ferromagnetic in r²SCAN+rVV10, unlike the real metal; the moments lower that metal by about 40 meV per Y atom) and trigonal Te.", "No moments survive from a start with parallel spins.", "The band gap is indirect, from the zone-boundary point k = (0, 0, 0.5) to the zone-boundary point k = (0.5, 0.5, −0.5). The least direct gap lies at the zone-boundary point k = (0, 0, 0.5). Here k is in the reciprocal axes of the conventional cell.", "In VASP's r²SCAN, the gap with spin–orbit coupling is 0.65 eV, against 0.77 eV without it. Its band edges weren't searched for again with spin–orbit coupling, so its gap with that may be too wide."], "on_the_method": {"known_error": "On compounds with a large volume per atom in our tests, it missed measured formation enthalpies by 0.06 eV per atom and volumes by 1.7% on average. Its competing phases and elements may have used any of our builds. Put on one zero, their energies agreed within 0.13 meV per atom in nine of ten, but about one magnetic run in fifty ended in another state."}}, "run_times": {"relaxation_and_ground_state": ["The learned potential PET-OMat, first guess at the structure, which DFT may not use (12 atoms): 11 s on 4 vCPUs (Intel Xeon).", "Our DFT code, r²SCAN+rVV10 single point (12 atoms, 3×3×3 k-mesh, spin-polarised): 27 s on 4 vCPUs (Intel Xeon).", "Our DFT code, r²SCAN+rVV10 relaxation, 2 runs (12 atoms): 9 s (3×3×3 k-mesh, 6 steps) and 11 s (100 k-points, 2 steps) on 16 vCPUs (Intel Xeon).", "Our DFT code, r²SCAN+rVV10 single point with band energies, 2 runs (12 atoms, 63 k-points): 11 s (bands at 25 k-points) and 18 s (bands at 85 k-points) on 16 vCPUs (Intel Xeon)."]}}